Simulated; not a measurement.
{"formula": "Rb2MnSe3", "space_group": "Cmcm", "property": "plasma frequency and Fermi velocity", "method": {"name": "r²SCAN+rVV10", "program": "The DFT code and BoltzTraP2 26.3.1", "known_error": "In our tests on 28 metals, its plasma frequencies missed the measured ones by 13% in the median and were mostly too high, most of all in the magnets Fe and FeSn, at 1.7 and 2.6 times the measured."}, "notes": ["The sums over the Fermi surface are at 300 K, without spin–orbit coupling. The plasma frequency is Drude's, unscreened. All electrons are taken to have one mean free path λ, which isn't calculated. Correlations that make electrons heavier are left out.", "These are the figures of the magnetic order that is given, and can change much with that order.", "The remaining notes are on the crystal's structure and ground state.", "r²SCAN+rVV10 can give a metal moments that are too large, or that the real one lacks, and can choose the wrong order."], "caution": "Some of these results are doubtful; see the notes after them.", "values": {"plasma_frequency_eV": 0.9, "rms_fermi_velocity_1e5_m_per_s": 3.21, "resistivity_times_mean_free_path_1e-16_ohm_m2": 222, "lowest_plasma_frequency_eV": 0.11, "highest_plasma_frequency_eV": 1.52, "resistivity_times_mean_free_path_along_best_axis_1e-16_ohm_m2": 80.3, "resistivity_times_mean_free_path_along_worst_axis_1e-16_ohm_m2": null, "spin_polarisation_of_current_percent": 100}, "structure": {"cell": {"a": 12.313, "b": 9.064, "c": 6.514}, "sites": [["Rb", "8g", 0.1493, 0.1631, 0.25], ["Mn", "4c", 0, 0.5731, 0.25], ["Se", "4c", 0, 0.8352, 0.25], ["Se", "8e", 0.3639, 0, 0]], "relaxed_in": "r²SCAN+rVV10", "starting_structure": "a calculated one from the Alexandria database"}, "ground_state": {"method": "r²SCAN+rVV10", "program": "dft", "energy_above_hull_meV_per_atom": 74, "magnetic_order": "ferromagnetic", "kind_of_order_is_decided_in_this_method": false}, "notes_on_the_results": {"notes": ["The plasma frequency is 1.52 eV along c, 0.35 along b and 0.11 along a, with a root mean square of 0.90.", "The resistivity times λ is 80.3 × 10⁻¹⁶ Ω m² along c, 1100 along b and 7800 along a, with a harmonic mean of 222. A product of over 999 isn't given as a value, since it is only rough, and the k-mesh's noise can make it far too low.", "The mean plasma frequency is 0.90 eV for the majority spin and 0.04 eV for the minority spin, which add in squares. In these sums the two spins have 0.09 and 0.00 states per eV and atom. With one relaxation time, the current's spin polarisation is 100%, in favour of the majority spin.", "These figures aren't quite converged: between the two densest k-meshes that were used, the lowest, the middle and the highest plasma frequency differ by 0.00, 0.01 and 0.05 eV, and their root mean square by 3%.", "A plasma frequency under 0.2 eV may be mostly the k-mesh's noise.", "A check of the slopes at some points suggests that the interpolation makes the plasma frequency about 5% too low.", "Its free electrons move almost only along one direction. Such a metal often opens a gap by a Peierls distortion, which needs a larger cell or less symmetry than the relaxation allows.", "In this method it has few carriers, whose number rests on a slight overlap of the bands, so these figures are only rough.", "The remaining notes are on the crystal's structure and ground state.", "The magnetic order is undecided, since the lowest states are too close to rank with confidence.", "The ground state's bands, in r²SCAN+rVV10, touch or overlap only slightly, and that functional can close a real gap."]}, "run_times": {"this_property": ["r²SCAN+rVV10 single point with band energies, 38 runs (12 atoms, 240 k-points, spin-polarised): from 30 s (bands at 45 k-points) to 2.9 min (bands at 675 k-points) on 16 vCPUs, summing to 66 min.", "BoltzTraP2, band interpolation and Boltzmann transport, 5 runs (12 atoms, 9 bands): from 3 s (275 irreducible k-points) to 22 s (1,768 irreducible k-points) on 4 vCPUs (AMD EPYC), summing to 39 s.", "BoltzTraP2, band interpolation and Boltzmann transport, 2 runs (12 atoms, 9 bands): 66 s (4,725 irreducible k-points) and 8.3 min (13,230 irreducible k-points) on 32 vCPUs (AMD EPYC).", "Together these used 23 vCPU-hours."]}}